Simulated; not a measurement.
{"formula": "WFeB3", "space_group": "Cmcm", "property": "magnetic ground state among collinear orders", "method": {"name": "r²SCAN", "program": "dft", "known_error": "On metals of V to Ni other than oxides and halides in our tests, it told rightly whether a magnet has a net moment or is an antiferromagnet in 82 of 96, made strong magnets' net moments 14% too large on average, and gave moments to 13 of 22 that have no magnetic order. Its competing phases and elements may have used any of our builds. Put on one zero, their energies agreed within 0.13 meV per atom in nine of ten, but about one magnetic run in fifty ended in another state."}, "notes": ["The moments are spins alone, and a site's is that within a sphere whose radius is about 0.4 of its atom's shortest bond.", "The values with spin–orbit coupling rest on a further run, with no atom moved and the spins started along c. All the others leave it out.", "r²SCAN puts the magnetic metals Cr, Fe and Co too low in energy beside many of their compounds, so one that has been made can seem unstable, most of all where that element is among its competing phases.", "Plain r²SCAN's moments in the antiferromagnetic metals that we tested were about right where the measured ones are large, but 1 to 2 μB too high where those are about 2 μB or less. Plain r²SCAN also gives moments, small or large, to many metals that have no magnetic order."], "caution": "Some of these results are doubtful; see the notes after them.", "values": {"magnetic_order": "antiferromagnetic", "kind_of_order_is_decided_in_this_method": true, "net_moment_μB_per_formula_unit": 0.0, "site_moments_μB": {"W": [0.04, -0.04], "Fe": [1.67, -1.67]}, "with_spin_orbit": {"sizes_of_spin_moments_μB": {"Fe": 1.67}}, "without_it_on_the_same_k_points": {"sizes_of_spin_moments_μB": {"Fe": 1.67}}, "list_of_orders": [{"order": "the ground state's order (spins opposed in half of the Fe–Fe pairs at 2.74 Å, none at 3.02 Å, all at 3.12 Å and all at 7.48 Å)", "energy_meV_per_magnetic_atom": -52}, {"order": "spins opposed in half of the Fe–Fe pairs at 2.74 Å, none at 3.02 Å, all at 3.12 Å and none at 7.48 Å", "energy_meV_per_magnetic_atom": -35}, {"order": "spins opposed in all of the Fe–Fe pairs at 2.74 Å, none at 3.02 Å, none at 3.12 Å and none at 7.48 Å", "energy_meV_per_magnetic_atom": -31}, {"order": "spins opposed in all of the Fe–Fe pairs at 2.74 Å, none at 3.02 Å, none at 3.12 Å and all at 7.48 Å", "energy_meV_per_magnetic_atom": -1.5}, {"order": "parallel spins", "energy_meV_per_magnetic_atom": 0}]}, "structure": {"cell": {"a": 3.132, "b": 17.968, "c": 3.005}, "sites": [["W", "4c", 0, 0.0744, 0.25], ["Fe", "4c", 0, 0.7968, 0.25], ["B", "4c", 0, 0.3725, 0.25], ["B", "4c", 0, 0.4744, 0.25], ["B", "4c", 0, 0.6815, 0.25]], "relaxed_in": "r²SCAN", "starting_structure": "a calculated one from the Alexandria database"}, "ground_state": {"method": "r²SCAN", "program": "dft", "energy_above_hull_meV_per_atom": 139}, "notes_on_the_results": {"notes": ["By their coarse meshes of k-points, the list's energies can be several meV off.", "Spins are opposed in half of the Fe–Fe pairs at 2.75 Å and in none at 3.01 Å. The spins form (110) layers 1.2 to 1.8 Å apart, two up and two down.", "This is the lowest state found from 14 collinear starts. The list's distances and energies, per Fe, are from rougher runs with fewer k-points, on the structure relaxed from parallel spins. With the two compared states relaxed and with the full k-points, this state lies 63 meV per Fe below parallel spins. The list leaves out further states, from +29 up.", "In its magnetic order, a distortion strains the crystal by up to 0.2% and shifts atoms by up to 0.01 Å, which is averaged out in the structure that is given."]}}